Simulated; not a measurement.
{"formula": "Mg2Ni3Rh", "space_group": "R-3m", "property": "optical response and colour of a metal", "method": {"name": "r²SCAN", "program": "dft", "known_error": "In our tests on 21 metals, its reflectance near 633 nm missed the measured one by 4 percentage points in the median, but by 19 to 28 in copper, TiN and AuAl₂, and in an earlier test by 38 in VN."}, "notes": ["The spectrum is that of independent particles, without local fields or spin–orbit coupling. The free electrons' damping isn't calculated, but taken as 0.1 eV. The transitions between bands are smeared by 0.1 eV, and their lifetimes, which would smooth peaks and dips, are left out.", "A reflectance is a flat surface's at normal incidence, and the colour is that of its mirror reflection in daylight. They and ε are means over polarisations. The film is free-standing and has that mean ε, and the sunlight is AM1.5G. The sphere is far smaller than the wavelength, and a value for a range is a mean over photon energy.", "These are the figures of the magnetic order that is given, and can change much with that order. The plasma energy and colour can be far off if the moments are false.", "The lowest plasmon is taken as the first energy at which ε₁ rises through zero with an ε₂ under 2, or under 5 if that zero is sharp. The strongest peak of energy loss can lie far higher. Over 8 eV ε₁ often grazes zero, so the plasmon can be many eV wide, and another zero could have counted. Its energy hasn't been tested against measurement."], "caution": "The crystal's structure or ground state is in some doubt; see the notes after the results.", "structure": {"cell": {"a": 4.774, "c": 12.324}, "sites": [["Mg", "6c", 0, 0, 0.3762], ["Ni", "9d", 0.5, 0, 0.5], ["Rh", "3a", 0, 0, 0]], "relaxed_in": "r²SCAN", "starting_structure": "a calculated one from the Alexandria database"}, "values": {"unscreened_plasma_energy_of_free_electrons_eV": 4.41, "least_unscreened_plasma_energy_over_polarisations_eV": 4.18, "polarisation_of_plasmon_and_onset": "along c", "lowest_plasmon_eV": 11.04, "interband_onset_eV": null, "reflectance_percent": {"450 nm": 59, "550 nm": 64, "633 nm": 63, "650 nm": 63}, "permittivity_at_633_nm": {"ε1": -8.4, "ε2": 19}, "interband_ε2": {"0.5 eV": 115, "0.75 eV": 64, "1 eV": 45, "1.25 eV": 30, "1.5 eV": 22, "2 eV": 19, "3 eV": 8.6, "5 eV": 6.7}, "plasmonic_quality_−ε1/ε2_at_633_nm": 0.44, "colour_CIELAB": {"L*": 84, "a*": -1, "b*": 4, "C*": 4}, "sunlight_absorbed_by_an_opaque_piece_percent": 32, "daylight_through_a_10_nm_film_percent": 25, "width_of_hyperbolic_range_eV": 0.0, "absorption_of_a_small_sphere_in_water_um2_per_um3": {"400 to 700 nm": 20, "700 to 1350 nm": 4.2}, "mean_interband_ε2_from_800_to_2500_nm": 49}, "ground_state": {"method": "r²SCAN", "program": "dft", "energy_above_hull_meV_per_atom": 29, "magnetic_order": "ferromagnetic", "kind_of_order_is_decided_in_this_method": false}, "notes_on_the_results": {"notes": ["The free electrons' plasma energy is 4.41 eV (4.2 across c and 4.8 along c). The plasmon is given for light polarised along c, where the crystal conducts best. With the transitions between bands, the lowest plasmon lies at 11.04 eV, where that polarisation's ε₁ rises through zero and ε₂, with the free electrons' part, is 1.6.", "For light polarised along c, the ε₂ of the transitions between bands is already over 1 at 0.3 eV, the lowest energy that is looked at, so no onset is given. A clear window, in which it stays under 1 just above the plasmon, is looked for only where the plasmon lies under 5 eV.", "At 633 nm, depending on the polarisation, it reflects 64% across c and 60% along c, a contrast of 4 points.", "The absorption of a small sphere of it in water has no strong, clear peak between 0.5 and 5 eV, but rises to 78 μm² per μm³ by 5 eV. The sphere's plasmon needs ε₁ near −3.5 and a small ε₂.", "The remaining notes are on the crystal's structure and ground state.", "The crystal lies 29 meV per atom above another structure of this formula, one built by analogy with a form of Mg₂Ni₃Al, in space group P6_3/mmc.", "The magnetic order is undecided, since the lowest states are too close to rank with confidence. DFT often gives a metal weak moments that the real one lacks, so this one's may not be real."]}, "run_times": {"this_property": ["r²SCAN single point with independent-particle optics (6 atoms, 11×11×11 k-mesh, 93 bands, k·p interpolation between the k-points, spin-polarised): 2.8 min on 4 vCPUs (AMD EPYC)."]}}